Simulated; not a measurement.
{"formula": "Ce2Ni5Zn2", "space_group": "R-3m", "property": "Bader charges", "method": {"name": "r²SCAN, with Bader's analysis of the density", "program": "our DFT code", "known_error": "In our tests on over 100 crystals, our DFT code's and VASP's mean charges of an element differed by 0.01 e in the median, and by about 0.3 e at most, in perchlorates, where our DFT code's match a calculation with all the electrons."}, "notes": ["Sites are numbered by element in the order of the structure's list, and are given only where an element's atoms differ by 0.05 e or more.", "A Bader charge is not an oxidation state: in a salt it's usually smaller, and in an alloy it also counts how the atoms share the space.", "Our own script averages the atoms' charges, and gives any maximum of the density on a bond between two like atoms of a non-metal or metalloid to those atoms.", "Electrons between the atoms, as in an electride, count as an atom's unless the density has a maximum there.", "The remaining notes are on the crystal's structure and ground state.", "r²SCAN leaves the 4f electron of trivalent Ce at the Fermi level, which can make an insulator a metal. A partly filled 4f shell has several states in r²SCAN, and a calculation can end in one that is up to 0.1 eV per atom above the lowest.", "r²SCAN can give a metal moments that are too large, or that the real one lacks, and can choose the wrong order."], "caution": "The crystal's structure or ground state is in some doubt; see the notes after the results.", "values": {"mean_charges_e": {"Ce": 1.24, "Ni": -0.43, "Zn": -0.17}, "charges_of_unlike_sites_e": {"Ce1": 1.11, "Ce2": 1.38, "Ni1": -0.39, "Ni2": -0.38, "Ni3": -0.46, "Zn1": -0.27, "Zn2": -0.13}, "mean_basin_volumes_Å3": {"Ce": 19.0, "Ni": 13.5, "Zn": 14.2}}, "structure": {"cell": {"a": 5.01, "c": 36.908}, "sites": [["Ce", "6c", 0, 0, 0.3548], ["Ce", "6c", 0, 0, 0.4432], ["Ni", "6c", 0, 0, 0.1106], ["Ni", "6c", 0, 0, 0.2231], ["Ni", "18h", 0.1658, 0.8342, 0.723], ["Zn", "3a", 0, 0, 0], ["Zn", "9d", 0.5, 0, 0.5]], "relaxed_in": "r²SCAN", "starting_structure": "a measured one from the Crystallography Open Database"}, "ground_state": {"method": "r²SCAN", "program": "our DFT code", "energy_above_hull_meV_per_atom": 42, "magnetic_order": "ferromagnetic", "kind_of_order_is_decided_in_this_method": false}, "notes_on_the_results": {"notes": ["The remaining notes are on the crystal's structure and ground state.", "The magnetic order is undecided, since the lowest states are too close to rank with confidence."]}, "run_times": {"this_property": ["Our DFT code, r²SCAN single point with Bader charges (36 atoms, 200 k-points, spin-polarised): 26 min on 16 vCPUs (AMD EPYC)."]}}